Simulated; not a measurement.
{"stack_from_the_bottom_up": "Mo(110) | B2 RuSi(110)", "subject": "The electrical resistance and the adhesion of a clean, sharp join of two conductors, as at the floor of a via in a chip's wiring.", "series": ["Sharp joins with Mo(110) (what changes is the other conductor, and with it the match of the lattices)", "Sharp joins with B2 RuSi(110) (what changes is the other conductor, and with it the match of the lattices)"], "method": {"structure": "Plane-wave PAW r²SCAN in our DFT code, at 0 K, with a smooth cutoff centred on 450 eV and no spin–orbit coupling. The slab has 115 atoms and 75 Å², with vacuum beyond it and a dipole correction. Its crystals share one plane lattice, at which each bulk was relaxed along the normal. Each lead's outer planes keep that bulk's spacing, and the upper ones move as one block. The rest was relaxed with 10 k-points in the plane and 0.2 eV of Gaussian smearing, without spin.", "search": "The learned potentials PET-MAD-XS and PET-MAD proposed forms, in 360 relaxations and short anneals. Those varied each crystal's translation and twin, and the number of each lead's atoms at its face (by whole formula units), which come from or go to its bulk. 2 of 2 independent searches ended within 0.01 J/m² of PET-MAD's lowest. r²SCAN relaxed 5 forms, and the lowest that kept both leads' crystals whole is given. The faces, their terminations and orientation, and the repeat were chosen, and not searched. The interfaces were kept sharp, so mixing and reaction weren't tried.", "resistance": "Landauer transmission at zero bias between two semi-infinite perfect crystals, from plane-wave PAW DFT in our DFT code, in r²SCAN, PBEsol and LAK (the meta-GGA of Lebeda, Aschebrock and Kümmel), all on one structure. The junction's potential comes from a slab of 230 atoms, with about 15 Å or more of each crystal, k-points that span 38 Å or more, a Gaussian smearing of 0.1 eV and no search for lower electronic states. Each crystal's potential comes from a bulk run of its own. The plane waves fade out smoothly around 450 eV in r²SCAN, 360 eV in PBEsol and 570 eV in LAK. The conductance per area, G, is averaged over the electrons' energies at 300 K, with the atoms at rest, and is summed over 74 inequivalent k-points in r²SCAN, on a fixed mesh of 18×8. With G₁ and G₂ the perfect crystals' ballistic conductances, the specific resistance is 1/G − (1/G₁ + 1/G₂)/2, a formula that takes the arriving electrons' directions to be randomised. 1 fΩ m² is 10⁻¹⁵ Ω m².", "adhesion": "The work of adhesion parts two materials. A bare lead is left with a perfect, pure face, for which any atoms come from or go to its bulk. Each half keeps the stack's plane lattice, and was shaken and relaxed by r²SCAN, with no search for reconstructions. The energies are single points with 22 k-points and 0.15 eV of smearing, extrapolated to none, each with a search for lower electronic states, which tries other magnetic orders in r²SCAN only. PBEsol and RPBE use r²SCAN's structures, scaled evenly to their own mean volume of the two leads."}, "checks_and_errors": {"resistance": "This method missed its lab check. On sharp joins of 27 pairs of elemental metals, the main method differed from the resistances measured in cold, mostly sputtered multilayers by a factor of 1.8 on average, with 16 too high, and several off by over threefold. A magnet counted by a quarter of the sum of its two spins' resistances. Without the 4 pairs that mix most in those samples the mean factor was 1.6. Where two pairs' measurements differ by over 75%, it ordered them rightly 83% of the time. Through a layer of h-BN it was many orders of magnitude under the one measurement, whose transferred sheet may not have been in clean contact. We found no usable measurement for a conducting liner, a residue or a compound's join. As a second code, SIESTA with TBtrans repeated 88 of our smaller junctions in PBEsol, on the same structures and by the same formula. Of those, 53 had a liner or residue, and 81 were drawn at random. It gave no result on 2 more. It hadn't finished 2 more. Our DFT code's whole resistance differed from SIESTA's by a median 1.9%, and by at most 17%.", "adhesion": "Works of adhesion missed our lab check, on 12 similar pairs, nearly all with Cu. Clean cells at 0 K differed from the measurements, most of which were made hot, by 99% of their size on average (10 too high).", "our_tests_of_these_stacks": "In 12 stacks, longer leads with refined k-points moved the resistance by under 4%, but by 9% through graphene. In eight, denser k-points moved the work by under 1%. Relaxing 4 Å more of each lead moved the work by up to 3%, and the resistance by up to 4% in six joins and by 5, 9 and 21% through three crystalline films. In 12 joins drawn at random, a search of twice the effort from another seed found a form over 0.01 J/m² lower once, by 0.02 J/m². Another orientation can change both values far more. ", "limits": "A real join is often rough, mixed or contaminated. A small repeat has no widely spaced misfit dislocations, and fixes the crystals' orientation and strain."}, "layers_in_r²SCAN": {"lower Mo": {"crystal": "bcc", "surface_cells": 11, "principal_strains_in_the_plane_percent": [-1.7, -1.7], "strain_along_the_normal_percent": 1.5}, "upper RuSi": {"crystal": "CsCl type", "surface_cells": 6, "principal_strains_in_the_plane_percent": [1.8, 1.8], "strain_along_the_normal_percent": -1.6, "least_angle_between_its_closest_rows_and_those_of_the_crystal_below_deg": 9}, "atoms_added_to_the_lower_and_the_upper_lead's_perfect_face": [0, 0]}, "resistance": {"by_method": {"r²SCAN": {"specific_resistance_fOhm_m2": 3.93, "conductance_per_fOhm_m2": 0.1757, "perfect_crystal's_ballistic_conductance_per_fOhm_m2": {"lower Mo": 1.2, "upper RuSi": 0.373}, "percent_of_channels_reflected": {"lower Mo": 85.4, "upper RuSi": 52.9}, "percent_that_must_reflect_for_want_of_a_channel_at_the_same_wavevector_of_this_cell": {"lower Mo": 69.0, "upper RuSi": 0.0}, "change_in_the_resistance_on_every_other_k_point_percent": 0.0}, "PBEsol": {"specific_resistance_fOhm_m2": 3.57, "conductance_per_fOhm_m2": 0.1906, "perfect_crystal's_ballistic_conductance_per_fOhm_m2": {"lower Mo": 1.24, "upper RuSi": 0.394}, "percent_of_channels_reflected": {"lower Mo": 84.6, "upper RuSi": 51.6}, "percent_that_must_reflect_for_want_of_a_channel_at_the_same_wavevector_of_this_cell": {"lower Mo": 68.0, "upper RuSi": 0.0}, "change_in_the_resistance_on_every_other_k_point_percent": -0.4}, "LAK": {"specific_resistance_fOhm_m2": 4.1, "conductance_per_fOhm_m2": 0.1707, "perfect_crystal's_ballistic_conductance_per_fOhm_m2": {"lower Mo": 1.16, "upper RuSi": 0.377}, "percent_of_channels_reflected": {"lower Mo": 85.3, "upper RuSi": 54.8}, "percent_that_must_reflect_for_want_of_a_channel_at_the_same_wavevector_of_this_cell": {"lower Mo": 67.0, "upper RuSi": 0.0}, "change_in_the_resistance_on_every_other_k_point_percent": 0.8}}, "range_across_methods_as_percent_of_their_mean": 13.7, "what_it_adds_to_a_via_of_10_by_10_nm_in_r²SCAN_ohm": 39.3, "specific_resistance_if_the_join_scattered_every_electron_at_random_from_r²SCAN's_leads_fOhm_m2": 1.76}, "adhesion": {"lower Mo | upper RuSi": {"work_of_adhesion_J_m2": {"r²SCAN": 3.88, "PBEsol": 4.17, "RPBE": 3.31}, "work_functions_of_the_parted_faces_in_r²SCAN_eV": {"lower half": 4.65, "upper half": 4.95}}}, "other_low_forms": [{"r²SCAN_energy_over_the_given_form_J_m2": 0.02, "r²SCAN_specific_resistance_fOhm_m2": 4.44}], "with_copper_for_comparison": {"Cu(111) | Mo(110)": {"specific_resistance_fOhm_m2": {"r²SCAN": 1.46, "PBEsol": 1.39, "LAK": 1.53}, "work_of_adhesion_J_m2": {"r²SCAN": 3.58, "PBEsol": 3.82, "RPBE": 2.85}}, "Cu(111) | B2 RuSi(110)": {"specific_resistance_fOhm_m2": {"r²SCAN": 3.56, "PBEsol": 3.29, "LAK": 3.57}, "work_of_adhesion_J_m2": {"r²SCAN": 2.56, "PBEsol": 2.82, "RPBE": 1.94}}}, "bonds_and_charges_in_r²SCAN": {"lower Mo | upper RuSi": {"spacing_of_the_two_first_layers_A": 2.31, "their_ranges_of_heights_A": [0.08, 0.19], "pairs_of_the_two_materials": {"Mo-Si": {"shortest_A": 2.47, "within_3.07_A": {"per_nm2": 21.4, "mean_A": 2.77}}, "Mo-Ru": {"shortest_A": 2.57, "within_3.48_A": {"per_nm2": 26.8, "mean_A": 2.96}}}, "atoms_at_the_interface": {"lower Mo": {"Mo": {"atoms": 11, "mean_bader_charge_e": 0.14}}, "upper RuSi": {"Si": {"atoms": 6, "mean_bader_charge_e": 0.4}, "Ru": {"atoms": 6, "mean_bader_charge_e": -0.78}}}}, "the leads' deeper relaxed planes": {"lower Mo": {"Mo": {"atoms": 22, "mean_bader_charge_e": 0.02}}, "upper RuSi": {"Si": {"atoms": 12, "mean_bader_charge_e": 0.77}, "Ru": {"atoms": 12, "mean_bader_charge_e": -0.73}}}, "net_bader_charge_e_per_nm2": {"lower Mo": 2.4, "upper RuSi": -2.4}}, "structure": {"about": "The relaxed slab. Its first 22 atoms and its next 24 are perfect crystal, which the lower and the upper lead continue.", "cell_A": [[5.1358, 0.0, 0.0], [0.0, 14.5262, 0.0], [0.0, 0.0, 33.0]], "atoms_A": [["Mo", 0.467, 2.641, 8.762], ["Mo", 0.934, 5.282, 8.762], ["Mo", 1.401, 7.923, 8.762], ["Mo", 1.868, 10.565, 8.762], ["Mo", 2.334, 13.206, 8.762], ["Mo", 2.801, 1.321, 8.762], ["Mo", 3.268, 3.962, 8.762], ["Mo", 3.735, 6.603, 8.762], ["Mo", 4.202, 9.244, 8.762], ["Mo", 4.669, 11.885, 8.762], ["Mo", 0.0, 0.0, 8.762], ["Mo", 1.868, 3.301, 6.5], ["Mo", 2.334, 5.943, 6.5], ["Mo", 2.801, 8.584, 6.5], ["Mo", 3.268, 11.225, 6.5], ["Mo", 3.735, 13.866, 6.5], ["Mo", 4.202, 1.981, 6.5], ["Mo", 4.669, 4.622, 6.5], ["Mo", 0.0, 7.263, 6.5], ["Mo", 0.467, 9.904, 6.5], ["Mo", 0.934, 12.545, 6.5], ["Mo", 1.401, 0.66, 6.5], ["Si", 4.518, 13.422, 23.903], ["Si", 1.095, 11.001, 23.903], ["Si", 2.807, 8.58, 23.903], ["Si", 4.518, 6.158, 23.903], ["Si", 1.095, 3.737, 23.903], ["Si", 2.807, 1.316, 23.903], ["Ru", 1.951, 13.422, 23.903], ["Ru", 3.662, 11.001, 23.903], ["Ru", 0.239, 8.58, 23.903], ["Ru", 1.951, 6.158, 23.903], ["Ru", 3.662, 3.737, 23.903], ["Ru", 0.239, 1.316, 23.903], ["Si", 2.807, 12.211, 25.93], ["Si", 4.518, 9.79, 25.93], ["Si", 1.095, 7.369, 25.93], ["Si", 2.807, 4.948, 25.93], ["Si", 4.518, 2.527, 25.93], ["Si", 1.095, 0.106, 25.93], ["Ru", 0.239, 12.211, 25.93], ["Ru", 1.951, 9.79, 25.93], ["Ru", 3.662, 7.369, 25.93], ["Ru", 0.239, 4.948, 25.93], ["Ru", 1.951, 2.527, 25.93], ["Ru", 3.662, 0.106, 25.93], ["Mo", 1.479, 0.711, 15.523], ["Mo", 1.765, 3.376, 15.539], ["Mo", 2.254, 5.984, 15.571], ["Mo", 2.803, 8.584, 15.529], ["Mo", 3.35, 11.183, 15.571], ["Mo", 3.835, 13.791, 15.539], ["Mo", 4.119, 1.933, 15.521], ["Mo", 4.541, 4.557, 15.489], ["Mo", 5.073, 7.248, 15.516], ["Mo", 0.533, 9.922, 15.516], ["Mo", 1.061, 12.614, 15.488], ["Mo", 2.8, 1.321, 13.277], ["Mo", 3.213, 3.967, 13.267], ["Mo", 3.716, 6.604, 13.26], ["Mo", 4.203, 9.245, 13.285], ["Mo", 4.719, 11.882, 13.251], ["Mo", 0.019, -0.002, 13.273], ["Mo", 0.445, 2.646, 13.273], ["Mo", 0.884, 5.287, 13.252], ["Mo", 1.4, 7.924, 13.285], ["Mo", 1.887, 10.566, 13.259], ["Mo", 2.389, 13.202, 13.267], ["Mo", 4.196, 1.982, 11.022], ["Mo", 4.658, 4.623, 11.014], ["Mo", 5.129, 7.268, 11.013], ["Mo", 0.474, 9.901, 11.013], ["Mo", 0.944, 12.546, 11.014], ["Mo", 1.406, 0.66, 11.022], ["Mo", 1.862, 3.301, 11.025], ["Mo", 2.324, 5.946, 11.018], ["Mo", 2.801, 8.584, 11.021], ["Mo", 3.278, 11.222, 11.018], ["Mo", 3.74, 13.867, 11.025], ["Si", 4.714, 2.661, 17.81], ["Si", 0.903, 14.496, 17.813], ["Si", 2.713, 12.304, 17.79], ["Si", 4.419, 9.693, 17.747], ["Si", 1.192, 7.465, 17.749], ["Si", 2.898, 4.855, 17.789], ["Ru", 2.031, 2.471, 17.935], ["Ru", 3.584, 0.164, 17.936], ["Ru", 0.106, 12.14, 17.854], ["Ru", 1.965, 9.817, 17.891], ["Ru", 3.646, 7.342, 17.89], ["Ru", 0.371, 5.018, 17.854], ["Si", 2.807, 1.317, 19.919], ["Si", 4.466, 13.403, 19.834], ["Si", 1.042, 10.994, 19.848], ["Si", 2.806, 8.58, 19.852], ["Si", 4.57, 6.165, 19.847], ["Si", 1.147, 3.756, 19.834], ["Ru", 0.24, 1.317, 19.885], ["Ru", 1.884, 13.394, 19.849], ["Ru", 3.62, 10.989, 19.911], ["Ru", 0.238, 8.579, 19.852], ["Ru", 1.992, 6.169, 19.911], ["Ru", 3.73, 3.765, 19.849], ["Si", 1.076, 0.098, 21.89], ["Si", 2.785, 12.196, 21.888], ["Si", 4.511, 9.787, 21.883], ["Si", 1.101, 7.371, 21.883], ["Si", 2.828, 4.963, 21.888], ["Si", 4.538, 2.535, 21.89], ["Ru", 3.643, 0.091, 21.881], ["Ru", 0.227, 12.212, 21.896], ["Ru", 1.93, 9.776, 21.902], ["Ru", 3.682, 7.383, 21.902], ["Ru", 0.25, 4.947, 21.897], ["Ru", 1.971, 2.541, 21.882]]}, "run_times": ["r²SCAN relaxation of a bulk crystal, in our DFT code (1 atoms): 4 s on 8 vCPUs (AMD EPYC).", "r²SCAN relaxation of a bulk crystal, in our DFT code (2 atoms): 12 s on 16 vCPUs (AMD EPYC).", "r²SCAN relaxation of the bulk crystals on their common plane lattice, in our DFT code (2 atoms): 100 s on 16 vCPUs (Intel Xeon).", "search for the stack's forms with the learned potentials PET-MAD-XS and PET-MAD, 2 runs (115 atoms): 347 to 420 s each on 16 vCPUs (AMD EPYC, Intel Xeon).", "r²SCAN relaxation of the stack, in our DFT code, 5 runs (114 to 115 atoms): 284 to 6,728 s each on 16 vCPUs (AMD EPYC, Intel Xeon).", "r²SCAN single point of a strained bulk crystal, in our DFT code (1 atoms): 19 s on 16 vCPUs (AMD EPYC).", "r²SCAN single point, in our DFT code, 2 runs (115 atoms): 1,112 to 2,164 s each on 32 vCPUs (AMD EPYC, AMD EPYC 9755).", "r²SCAN relaxation of one of the parted halves, in our DFT code, 2 runs (55 to 60 atoms): 58 to 112 s each on 16 vCPUs (AMD EPYC, Intel Xeon).", "r²SCAN single point, in our DFT code, 2 runs (55 to 60 atoms): 974 to 1,134 s each on 16 vCPUs (Intel Xeon).", "PBEsol relaxation of a bulk crystal, in our DFT code (1 atoms): 6 s on 8 vCPUs (AMD EPYC).", "PBEsol relaxation of a bulk crystal, in our DFT code (2 atoms): 16 s on 16 vCPUs (Intel Xeon).", "PBEsol single point, in our DFT code, 2 runs (55 to 60 atoms): 350 to 490 s each on 16 vCPUs (Intel Xeon, Intel Xeon 6975P-C).", "RPBE relaxation of a bulk crystal, in our DFT code (1 atoms): 6 s on 8 vCPUs (AMD EPYC).", "RPBE relaxation of a bulk crystal, in our DFT code (2 atoms): 17 s on 16 vCPUs (Intel Xeon).", "RPBE single point, in our DFT code, 2 runs (55 to 60 atoms): 307 to 332 s each on 16 vCPUs (AMD EPYC, Intel Xeon).", "PBEsol single point, in our DFT code (115 atoms): 31 s on one H100.", "RPBE single point, in our DFT code (115 atoms): 27 s on one H100.", "r²SCAN transmission in our DFT code, 2 runs (230 atoms): 138 to 143 s each on one H100.", "PBEsol transmission in our DFT code (230 atoms): 97 s on one H100.", "LAK transmission in our DFT code (230 atoms): 164 s on one H100."]}